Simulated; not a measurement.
{"formula": "KMo3O9", "space_group": "C2/m", "property": "relaxed structure and ground state", "method": {"name": "PBE", "program": "VASP 6.6.1", "in_general": "The crystal is relaxed with density functional theory in VASP, a plane-wave PAW code, using PBE, a GGA functional, with spin. DFT starts from a learned potential's guess (PET-MAD or PET-OMat) where that lies near the starting structure, and from the starting structure too where the guess goes far. A few collinear magnetic orders are tried wherever a moment survives, and the relaxation keeps the starting symmetry unless such an order lowers it. All this is at 0 K, for perfectly ordered crystals, without zero-point energy, spin–orbit coupling, a Hubbard U or long-range dispersion forces. VASP gives the energies, forces and stresses, and our own optimiser moves the atoms and the cell, with the stress corrected for the finite cutoff."}, "structure": {"cell": {"a": 15.515, "b": 7.696, "c": 6.475, "beta": 92.62}, "sites": [["K", "4i", 0.2014, 0, 0.8385], ["Mo", "4i", 0.3811, 0, 0.3671], ["Mo", "8j", 0.0563, 0.2401, 0.265], ["O", "4g", 0, 0.2416, 0], ["O", "4i", 0.0356, 0, 0.2942], ["O", "4i", 0.2857, 0, 0.49], ["O", "4i", 0.3518, 0, 0.1089], ["O", "4i", 0.4626, 0, 0.6972], ["O", "8j", 0.0796, 0.2637, 0.5838], ["O", "8j", 0.1606, 0.2348, 0.1979]], "relaxed_in": "PBE", "starting_structure": "a measured one from the Crystallography Open Database", "before_relaxation": {"space_group": "C2/m", "cell": {"a": 14.299, "b": 7.737, "c": 6.394, "beta": 92.62}, "sites": [["K", "4i", 0.183, 0, 0.8351], ["Mo", "4i", 0.377, 0, 0.3594], ["Mo", "8j", 0.0601, 0.2396, 0.269], ["O", "4g", 0, 0.2415, 0], ["O", "4i", 0.0401, 0, 0.2951], ["O", "4i", 0.2739, 0, 0.4824], ["O", "4i", 0.3473, 0, 0.0967], ["O", "4i", 0.4615, 0, 0.6897], ["O", "8j", 0.0835, 0.2622, 0.5911], ["O", "8j", 0.1726, 0.2412, 0.2037]]}}, "values": {"volume_Å3_per_atom": 14.85, "density_g_per_cm3": 4.05, "formation_energy_eV_per_atom": -2.016, "band_gap_eV": 0.68, "least_direct_gap_eV": 0.71, "magnetic_order": "none"}, "measured": ["Measured at an unlisted temperature: a = 14.299 Å, b = 7.737 Å, c = 6.394 Å and β = 92.62° (Zeitschrift für Naturforschung B 32, 365, 1977; COD 7221173). The relaxed volume is 9.3% larger. In the measured cell, the relaxed fractional coordinates put every atom within 0.27 Å of its measured place."], "notes_on_the_results": {"notes": ["Relaxed KMo₃O₉: space group C2/m, 26 atoms in the primitive cell, 14.85 Å³ per atom, 4.05 g/cm³", "Neighbours: K has 8 O at 2.66 to 3.18 Å [3 more O at 3.74 to 3.82 Å]. Mo1 has 6 O (2 at 1.71, 2 at 1.94 and 2 at 2.43 to 2.48 Å, the nearest two 105° apart) [MoO₆ octahedron, uneven bonds, angles 71 to 105°]. Mo2 has 6 O (5 at 1.70 to 2.09 and 1 at 2.37 Å) [MoO₆ octahedron, uneven bonds, angles 73 to 101°]. O1 and O2 have 2 Mo at 1.89 Å (157 to 179° apart). O3 and O4 have 1 Mo at 1.71 Å and 1 K at 2.66 to 2.85 Å. O5 has 4 Mo (2 at 2.04, 1 at 2.43 and 1 at 2.48 Å, the nearest two 158° apart). O6 has 3 Mo (1 at 1.94, 1 at 2.09 and 1 at 2.37 Å, the nearest two 106° apart) and 1 K at 3.18 Å. O7 has 1 Mo at 1.70 Å and 2 K at 2.98 and 3.04 Å. The shortest Mo–Mo distance is 3.23 Å.", "Formation energy: −2.016 eV per atom, from bcc K (space group Im-3m), bcc Mo (space group Im-3m) and O₂ molecules.", "Magnetism: no moments. No lower state came from starting with parallel or opposed spins.", "Band gap (PBE): 0.68 eV, indirect, from the zone-boundary point k = (0.5, 0.5, 0) to a point near k = (0, 0.5, 0.29). The least direct gap is 0.71 eV, at the zone-boundary point k = (0.5, 0.5, 0). Here k is in the reciprocal axes of the conventional cell."]}, "run_times": {"this_calculation": ["The learned potential PET-MAD, first guess at the structure, which DFT may not use (26 atoms): 11 s on 4 vCPUs (Intel Xeon).", "VASP, PBE single point, 4 runs (26 atoms): from 37 s (18 k-points, light settings) to 3.0 min (60 k-points) on 32 vCPUs (AMD EPYC), summing to 7.1 min.", "The learned potential PET-OMat, finite-difference Hessian to precondition DFT's relaxation, 2 runs (26 atoms): 12 to 13 s each on 4 vCPUs.", "VASP, PBE relaxation, 2 runs (26 atoms, 18 k-points): 2.3 min (3 steps) and 5.8 min (7 steps) on 32 vCPUs (AMD EPYC).", "VASP, PBE single point with band energies (26 atoms, 60 k-points, bands at 171 k-points): 12 min on 32 vCPUs (AMD EPYC).", "Together these used 15 vCPU-hours."]}}